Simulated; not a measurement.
{"material": "amorphous SiO₂/largely crystalline HfO₂ with an oxide layer of Zr, at 3.6×10¹⁴ cations/cm²", "family": "thinner and thicker dipole layers between amorphous silica and largely crystalline hafnia", "design": {"dopant": "Zr", "codopant": null, "share": 50, "cations": 4}, "added_cations_1e14_per_cm2": {"Zr": 3.63}, "method": "Learned potentials made this structure. NEP89 quenched the two films, and PET-MAD relaxed them, and then, with every mass set to 25 u, melted the middle of the stack at 5000 K, held it at 3200 K for 4.5 ps, cooled it to 1400 K in 9 ps and then to 100 K, and relaxed it. r²SCAN at 500 eV (PAW, Γ point, dipole correction) then relaxed it for up to 12 steps, towards 0.12 eV/Å. Atoms tagged 0 stayed where the potentials put them, and those tagged 2 moved as one body. The undoped stacks' and crystalline oxides' values were calculated beforehand in the DFT code, with the same PAW files. A threshold shift is the vacuum step of a blank, which is the same stack with a layer of HfO₂, less this stack's. The blank's layer has as many cations as this one. What HSE06 adds to the blank is taken from a blank with eight. No cell was tested for whether bonds still join the silica to the hafnia.", "check_against_measurements": "At this dose the method failed its check. With La, Al and Y, mean shifts from the blank were 0.165 V off, where predicting no shift gives 0.166, though the three came out in the measured order. From the stack with no layer, which wasn't the check's zero, they were 0.05 V off. The measured values were interpolated or scaled from other doses, and the other elements and quantities are unchecked at this one. No measured shift was compared for Zr.", "limits": "There is no silicon channel, gate metal or fixed charge, and the layer was put at the interface by hand. The potentials have no explicit long-range electrostatics. PET-MAD's energies favour large dipoles more than r²SCAN's do, so it probably exaggerates differences between layers. The slab's free faces can set its gap. The melt's height is fixed by an assumed volume for each oxide, which the added thickness mostly repeats.", "note": "This is one small glass. Its step scatters from glass to glass by 0.6 to 1.2 V, depending on the layer, so only the mean of many is a prediction. A state's shares are as the DFT code divides it among the atoms, and another division would give other shares.", "zero_of_the_shifts": "The blank only adds HfO₂ to HfO₂, which should shift nothing, yet its vacuum step lies 0.21 ± 0.05 V from that of the stack with no layer, for an unknown cause. So the zero of these shifts is unsure by about that much, and those from the blank were mostly more negative than the measured ones. This layer's mean shift is negative from the blank and positive from the stack with no layer, so the calculation doesn't show which way it moves a threshold.", "threshold_shift_of_all_cells_V": {"mean": -0.005, "standard_error": 0.066, "cells": 126, "mean_from_the_stack_with_no_layer": 0.207}, "r2SCAN": {"vacuum_step_hafnia_less_silica_eV": -1.53, "slab_gap_eV": 3.878, "highest_filled_state_shares": {"O": 0.95, "Si": 0.0, "Hf": 0.05, "Zr": 0.0}, "lowest_empty_state_shares": {"O": 0.37, "Si": 0.0, "Hf": 0.13, "Zr": 0.5}, "threshold_shift_V": 0.119, "largest_force_left_eV_per_angstrom": 0.102, "dopants": {"Zr": {"effective_coordination_number": 4.65, "oxygen_bond_angstrom": 2.034, "share_of_its_oxygens_on_Si": 0.47, "share_of_its_oxygens_on_Hf": 0.53}}, "Si_O_Si_bridges": 39, "oxygens_on_one_Si": 18, "O_O_bonds": 0}, "structure_from_the_learned_potentials": {"cell_angstrom": [10.5, 10.5, 28.0], "elements": "O Si O Si O O Si Si O Si O Si O O O O Si O O O O Si Si O O O Si O O O O O Si O O O O Si O O O O Si O O Si Si Si O O O Si O O Si O O O O O O Si Si O O O O O Si Si Si Si O Hf O O Hf O O O Hf Hf O O O Hf O Hf O Hf O O Hf O O O O Hf O O O O O Hf Hf O O Hf Hf O O Hf Hf O Hf O O Hf O O O O O O O O Hf O Hf O Hf O O O O O O Hf O O O Hf Hf Hf O O Zr O O O Zr O O Zr Zr O", "tags": "001110000111110001010111100110010101011101101011111100110110000000000011112222222112121111212222121111112121222222222121111222211122121211112111111111111111", "positions_angstrom": [[10.264, 2.8, 5.4], [2.263, 7.018, 6.945], [4.45, 6.608, 13.886], [7.84, 2.289, 10.763], [2.916, 4.781, 12.752], [3.798, 2.827, 8.19], [10.419, 5.594, 7.44], [8.931, 3.667, 5.909], [3.517, 6.931, 5.942], [4.062, 5.901, 12.484], [4.717, 3.606, 10.394], [3.65, 2.596, 9.737], [1.165, 2.394, 17.951], [5.456, 1.157, 12.58], [2.628, 7.058, 8.525], [5.298, 7.05, 7.765], [6.586, 6.3, 8.358], [8.01, 1.835, 12.299], [7.691, 7.498, 8.423], [8.868, 6.572, 10.648], [1.378, 5.684, 6.761], [3.523, 3.235, 16.575], [4.563, 10.31, 12.239], [9.199, 2.407, 9.896], [0.706, 0.23, 10.937], [4.754, 1.205, 6.248], [3.985, 2.627, 6.585], [6.828, 1.308, 9.99], [6.666, 2.136, 14.664], [5.816, 10.239, 8.219], [1.142, 0.468, 6.03], [3.628, 6.798, 11.174], [9.658, 3.0, 8.47], [7.589, 10.301, 13.721], [2.437, 2.69, 6.037], [2.973, 0.073, 12.275], [10.167, 6.987, 8.217], [5.896, 4.577, 10.779], [2.204, 2.868, 10.31], [4.936, 9.301, 13.414], [7.506, 3.908, 5.123], [1.543, 8.299, 10.5], [5.577, 0.302, 9.722], [3.308, 9.922, 7.34], [1.329, 2.136, 12.74], [5.055, 7.336, 6.178], [0.608, 9.489, 9.918], [9.067, 7.494, 9.32], [6.18, 5.799, 9.806], [7.326, 3.835, 10.919], [9.557, 8.959, 9.802], [1.412, 0.573, 12.37], [1.452, 8.335, 6.437], [1.031, 9.946, 8.437], [2.306, 6.904, 10.153], [4.171, 1.089, 9.92], [5.306, 8.948, 5.955], [1.42, 5.621, 10.557], [5.538, 5.209, 12.206], [5.923, 6.235, 5.313], [10.247, 4.506, 8.622], [1.723, 9.815, 7.015], [6.281, 4.722, 5.884], [6.855, 5.044, 7.373], [4.933, 3.802, 5.956], [8.547, 2.899, 7.292], [9.44, 5.187, 6.219], [0.447, 2.175, 7.885], [0.943, 2.064, 6.316], [4.836, 10.209, 6.913], [6.887, 1.249, 13.348], [9.528, 3.535, 14.101], [2.191, 6.586, 15.511], [9.532, 10.176, 14.75], [0.74, 6.423, 22.814], [0.735, 8.864, 22.875], [9.489, 2.476, 22.453], [2.486, 6.472, 20.855], [4.235, 6.422, 22.812], [2.487, 1.224, 20.871], [2.486, 7.718, 22.444], [4.089, 6.214, 15.786], [6.058, 5.633, 16.707], [9.486, 9.197, 21.062], [4.027, 2.294, 17.84], [5.989, 2.476, 22.453], [4.268, 0.045, 19.205], [5.94, 1.402, 18.637], [9.543, 5.938, 16.785], [2.466, 5.878, 18.701], [5.983, 6.476, 20.854], [2.544, 10.009, 17.273], [0.739, 5.059, 21.337], [2.487, 3.942, 21.056], [7.738, 8.865, 22.877], [0.737, 3.621, 22.872], [7.568, 0.255, 19.12], [9.486, 7.72, 22.446], [0.511, 10.266, 13.485], [3.86, 7.146, 17.82], [9.289, 8.413, 18.307], [1.152, 7.377, 18.177], [0.032, 8.512, 15.638], [9.656, 6.386, 18.663], [4.237, 10.311, 21.353], [0.858, 10.349, 19.201], [9.49, 6.472, 20.858], [2.391, 1.078, 18.763], [7.738, 10.312, 21.356], [5.988, 3.947, 21.058], [7.738, 1.179, 22.83], [2.487, 2.474, 22.453], [0.737, 10.311, 21.354], [9.491, 3.942, 21.054], [7.74, 5.059, 21.335], [0.74, 1.177, 22.83], [4.235, 8.863, 22.874], [0.607, 9.199, 17.528], [4.238, 1.177, 22.829], [6.783, 2.831, 17.531], [4.321, 5.117, 19.281], [8.146, 4.372, 14.422], [6.187, 8.145, 18.429], [5.988, 9.201, 21.066], [7.74, 3.621, 22.868], [5.988, 1.228, 20.871], [5.986, 7.719, 22.444], [0.207, 4.102, 15.135], [0.678, 2.297, 16.068], [5.881, 0.004, 17.156], [4.237, 5.058, 21.337], [2.486, 9.197, 21.062], [10.101, 6.58, 13.482], [9.488, 1.223, 20.872], [7.944, 9.083, 15.798], [7.735, 6.424, 22.808], [7.792, 5.544, 19.127], [5.946, 6.16, 18.651], [0.665, 5.115, 19.225], [2.843, 4.632, 17.116], [4.236, 3.62, 22.869], [6.654, 3.76, 15.811], [0.26, 6.496, 15.321], [7.596, 9.323, 17.743], [9.554, 1.971, 14.623], [5.318, 9.696, 10.887], [6.433, 8.529, 14.365], [2.568, 2.32, 15.639], [7.354, 7.159, 13.359], [10.312, 0.419, 16.472], [4.377, 9.129, 17.508], [4.632, 3.926, 15.571], [9.867, 4.043, 12.576], [8.597, 5.907, 12.487], [1.422, 3.957, 11.762], [5.044, 8.142, 15.863]]}, "structure_after_r2SCAN": {"cell_angstrom": [10.5, 10.5, 28.0], "elements": "O Si O Si O O Si Si O Si O Si O O O O Si O O O O Si Si O O O Si O O O O O Si O O O O Si O O O O Si O O Si Si Si O O O Si O O Si O O O O O O Si Si O O O O O Si Si Si Si O Hf O O Hf O O O Hf Hf O O O Hf O Hf O Hf O O Hf O O O O Hf O O O O O Hf Hf O O Hf Hf O O Hf Hf O Hf O O Hf O O O O O O O O Hf O Hf O Hf O O O O O O Hf O O O Hf Hf Hf O O Zr O O O Zr O O Zr Zr O", "tags": "001110000111110001010111100110010101011101101011111100110110000000000011112222222112121111212222121111112121222222222121111222211122121211112111111111111111", "positions_angstrom": [[10.264, 2.8, 5.4], [2.263, 7.018, 6.945], [4.511, 6.641, 13.88], [7.854, 2.302, 10.766], [2.941, 4.821, 12.788], [3.798, 2.827, 8.19], [10.419, 5.594, 7.44], [8.931, 3.667, 5.909], [3.517, 6.931, 5.942], [4.087, 5.933, 12.487], [4.774, 3.562, 10.404], [3.681, 2.587, 9.736], [1.324, 2.414, 17.937], [5.511, 1.157, 12.635], [2.628, 7.058, 8.525], [5.298, 7.05, 7.765], [6.586, 6.3, 8.358], [8.055, 1.816, 12.285], [7.691, 7.498, 8.423], [8.898, 6.576, 10.63], [1.378, 5.684, 6.761], [3.664, 3.256, 16.546], [4.647, 10.303, 12.257], [9.209, 2.412, 9.898], [0.766, 0.23, 10.936], [4.754, 1.205, 6.248], [3.985, 2.627, 6.585], [6.819, 1.365, 9.97], [6.783, 2.129, 14.689], [5.816, 10.239, 8.219], [1.142, 0.468, 6.03], [3.639, 6.827, 11.178], [9.658, 3.0, 8.47], [7.677, 10.301, 13.726], [2.437, 2.69, 6.037], [3.054, 0.042, 12.284], [10.167, 6.987, 8.217], [5.919, 4.571, 10.79], [2.241, 2.881, 10.312], [5.047, 9.27, 13.402], [7.506, 3.908, 5.123], [1.533, 8.286, 10.502], [5.596, 0.318, 9.714], [3.308, 9.922, 7.34], [1.436, 2.123, 12.751], [5.055, 7.336, 6.178], [0.618, 9.491, 9.919], [9.072, 7.509, 9.309], [6.188, 5.781, 9.801], [7.359, 3.851, 10.966], [9.562, 8.975, 9.804], [1.499, 0.564, 12.358], [1.452, 8.335, 6.437], [1.031, 9.946, 8.437], [2.318, 6.907, 10.151], [4.175, 1.071, 9.916], [5.306, 8.948, 5.955], [1.454, 5.61, 10.562], [5.538, 5.214, 12.2], [5.923, 6.235, 5.313], [10.247, 4.506, 8.622], [1.723, 9.815, 7.015], [6.281, 4.722, 5.884], [6.855, 5.044, 7.373], [4.933, 3.802, 5.956], [8.547, 2.899, 7.292], [9.44, 5.187, 6.219], [0.447, 2.175, 7.885], [0.943, 2.064, 6.316], [4.836, 10.209, 6.913], [6.962, 1.244, 13.366], [9.628, 3.531, 14.109], [2.313, 6.608, 15.546], [9.65, 10.179, 14.748], [0.917, 6.479, 22.796], [0.912, 8.921, 22.858], [9.666, 2.533, 22.435], [2.662, 6.528, 20.837], [4.412, 6.478, 22.794], [2.663, 1.28, 20.853], [2.662, 7.774, 22.426], [4.217, 6.236, 15.781], [6.191, 5.656, 16.691], [9.663, 9.253, 21.044], [4.188, 2.31, 17.796], [6.165, 2.533, 22.435], [4.441, 0.088, 19.188], [6.112, 1.432, 18.62], [9.706, 5.984, 16.777], [2.632, 5.917, 18.687], [6.16, 6.532, 20.837], [2.706, 10.045, 17.263], [0.916, 5.115, 21.319], [2.663, 3.998, 21.038], [7.914, 8.921, 22.86], [0.914, 3.677, 22.854], [7.735, 0.292, 19.1], [9.663, 7.776, 22.428], [0.606, 10.249, 13.473], [4.02, 7.191, 17.815], [9.446, 8.455, 18.296], [1.317, 7.429, 18.202], [0.179, 8.529, 15.628], [9.83, 6.433, 18.651], [4.414, 10.367, 21.336], [1.032, 10.381, 19.188], [9.666, 6.528, 20.841], [2.562, 1.106, 18.744], [7.915, 10.369, 21.338], [6.165, 4.003, 21.04], [7.915, 1.235, 22.812], [2.664, 2.53, 22.436], [0.914, 10.367, 21.336], [9.667, 3.999, 21.036], [7.917, 5.115, 21.317], [0.917, 1.234, 22.812], [4.412, 8.919, 22.856], [0.771, 9.229, 17.519], [4.415, 1.233, 22.811], [6.947, 2.868, 17.521], [4.493, 5.164, 19.267], [8.26, 4.382, 14.433], [6.37, 8.168, 18.396], [6.165, 9.257, 21.048], [7.917, 3.678, 22.85], [6.164, 1.284, 20.853], [6.163, 7.775, 22.426], [0.319, 4.116, 15.119], [0.805, 2.316, 16.07], [6.051, 0.036, 17.137], [4.413, 5.114, 21.319], [2.663, 9.253, 21.045], [10.244, 6.569, 13.435], [9.664, 1.28, 20.855], [8.077, 9.059, 15.782], [7.912, 6.48, 22.79], [7.964, 5.584, 19.114], [6.121, 6.188, 18.631], [0.836, 5.157, 19.21], [3.015, 4.657, 17.112], [4.413, 3.676, 22.852], [6.778, 3.776, 15.803], [0.395, 6.518, 15.285], [7.758, 9.36, 17.723], [9.649, 1.975, 14.629], [5.405, 9.724, 10.896], [6.56, 8.518, 14.344], [2.69, 2.343, 15.624], [7.472, 7.113, 13.372], [10.445, 0.434, 16.458], [4.541, 9.16, 17.486], [4.764, 3.942, 15.534], [9.938, 4.018, 12.573], [8.716, 5.891, 12.468], [1.484, 3.958, 11.775], [5.176, 8.167, 15.845]]}, "run_times": ["melt and quench of 2 cells with the learned potential PET-MAD, 64 runs (156 atoms): 1,876 to 5,556 s each on 4 vCPUs (AMD EPYC, Intel Xeon).", "r²SCAN relaxation, 128 runs (156 atoms): 100 to 693 s each on 16 vCPUs (AMD EPYC, Intel Xeon).", "HSE06 single point, 4 runs (156 atoms): 367 to 879 s each on 16 vCPUs (AMD EPYC, Intel Xeon)."]}